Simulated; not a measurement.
{"formula": "CoF2", "space_group": "P4_2/mnm", "property": "relaxed structure and ground state", "method": {"name": "r²SCAN+D3", "program": "dft", "in_general": "The crystal is relaxed with density functional theory in a plane-wave PAW code, using r²SCAN+D3, with spin. That is r²SCAN, a meta-GGA functional, with the D3(BJ) correction for dispersion forces. DFT starts from a learned potential's guess (PET-MAD or PET-OMat) where that lies near the starting structure, and from the starting structure too where the guess goes far. A few collinear magnetic orders are tried wherever a moment survives, and the relaxation keeps the starting symmetry unless such an order lowers it. All this is at 0 K, for perfectly ordered crystals, without zero-point energy, spin–orbit coupling or a Hubbard U. D3 adds an attraction between pairs of atoms, whose strength goes by their elements and their numbers of neighbours. It is used with Becke–Johnson damping and without its three-body term. D4 has one, but its pair terms differ too, since they depend on charges and have other fitted numbers. In the binding between layers, chains or molecules, that difference outweighed the triples in about half of 38 crystals that we compared. For some elements the pairs' strength can change abruptly with the number of neighbours, which put steps of up to 75 meV per atom in the energies of their measured crystals as we scaled the cells. Such steps turned up with Cr, Mn, Fe, Co, Ni, Ge, Mo, Tc, Ru, Pd, In, Sn, W, Re, Tl and Pb, though seldom with some of them."}, "notes": ["The dispersion term of r²SCAN+D3 can change abruptly with an atom's number of neighbours. As we scaled measured crystals' cells, this put steps of up to 15 meV per atom in the energies of some with Co. We didn't check this crystal or its elements' references for such a step. One could make its cell and energy wrong."], "caution": "Some of these results are doubtful; see the notes after them.", "structure": {"cell": {"a": 4.65, "c": 3.181}, "sites": [["Co", "2a", 0, 0, 0], ["F", "4f", 0.3039, 0.3039, 0]], "relaxed_in": "r²SCAN+D3", "starting_structure": "a measured one from the Crystallography Open Database", "before_relaxation": {"space_group": "P4_2/mnm", "cell": {"a": 4.696, "c": 3.179}, "sites": [["Co", "2a", 0, 0, 0], ["F", "4f", 0.3034, 0.3034, 0]]}}, "values": {"volume_Å3_per_atom": 11.46, "density_g_per_cm3": 4.68, "formation_energy_eV_per_atom": -2.24, "band_gap_eV": 1.74, "least_direct_gap_eV": 1.79, "magnetic_order": "antiferromagnetic", "net_spin_moment_μB_per_formula_unit": 0.0, "largest_atomic_spin_moment_μB": 2.59}, "measured": ["Measured at 293 K: a = 4.696 Å and c = 3.179 Å (O'Toole and Streltsov, Acta Crystallographica B, 2001; COD 2103614). The relaxed volume is 1.9% smaller. In the measured cell, the relaxed fractional coordinates put every atom within 0.01 Å of its measured place."], "notes_on_the_results": {"notes": ["Relaxed CoF₂: space group P4_2/mnm, 6 atoms in the primitive cell, 11.46 Å³ per atom, 4.68 g/cm³", "Neighbours: Co has 6 F (2 at 2.00 and 4 at 2.05 Å) [CoF₆ octahedron, angles 78 to 102°]. F has 3 Co (1 at 2.00 and 2 at 2.05 Å). The shortest Co–Co distance is 3.18 Å.", "Formation energy: −2.240 eV per atom, from ferromagnetic fcc Co (space group Fm-3m; r²SCAN+D3 puts this form 24 meV per atom lower than hcp Co) and F₂ molecules.", "D3's coefficients for Co aren't steady in this crystal. As its lengths go from 85% to 102%, their change moves D3's energy by 13.1 meV per atom, by the program s-dftd3. In our tests of HSE06+D3, crystals in which it moved by over 8 meV per atom typically came out 2% larger in volume than in r²SCAN+rVV10, and others 3% smaller. So this cell and its energy may be false.", "Magnetism: antiferromagnetic, with no net moment. Spins are parallel out to 3.18 Å, and opposed in all of the Co–Co pairs at 3.65 Å and in none at 4.65 Å. The spins form alternating (100) layers, 2.3 Å apart. The moments within atomic spheres, whose radii are about 0.4 of each atom's shortest bond and so grow with it, are Co ±2.59 μB.", "This is the lowest state found from ten collinear starts. On the structure relaxed from parallel spins, rougher runs with fewer k-points give the states these energies in meV per Co, by the share of Co–Co pairs that are opposed: this order (none at 3.20 Å, all at 3.65 Å and none at 4.64 Å), −16.1; half at 3.20 Å, 3/4 at 3.65 Å and none at 4.64 Å, −13.6; all at 3.20 Å, half at 3.65 Å and half at 4.64 Å, −11.2; all at 3.20 Å, half at 3.65 Å and none at 4.64 Å, −10.5; parallel, 0. With each relaxed and with the full k-points, this state lies 16.5 meV per Co below parallel spins. The list leaves out further states, from −10.1 up.", "Band gap (r²SCAN+D3): 1.74 eV, indirect, from M to A. The least direct gap is 1.79 eV, at R."], "on_the_method": {"caveats": ["D3's coefficients for Co aren't steady in this crystal. As its lengths go from 85% to 102%, their change moves D3's energy by 13.1 meV per atom, by the program s-dftd3. In our tests of HSE06+D3, crystals in which it moved by over 8 meV per atom typically came out 2% larger in volume than in r²SCAN+rVV10, and others 3% smaller. So this cell and its energy may be false.", "D3's coefficients change steeply with this crystal's size, which may have given it a false cell, energy, modulus or magnetic order."]}}, "run_times": {"this_calculation": ["r²SCAN+D3 single point, 17 runs: from 1 s (6 atoms, 90 k-points, light settings) to 15 s (24 atoms, 32 k-points, spin-polarised, light settings) on 4 vCPUs (AMD EPYC), summing to 2.2 min.", "r²SCAN+D3 relaxation (6 atoms, 175 k-points, spin-polarised, 6 steps): 24 s on 4 vCPUs (AMD EPYC).", "r²SCAN+D3 relaxation (6 atoms, 512 k-points, spin-polarised, 5 steps): 15 s on 16 vCPUs (AMD EPYC).", "r²SCAN+D3 single point with band energies, 2 runs (6 atoms, 512 k-points, spin-polarised): 15 s (bands at 48 k-points) and 19 s (bands at 166 k-points) on 4 vCPUs (AMD EPYC).", "s-dftd3, D3 dispersion energies at several volumes (6 atoms): 2 s on 4 vCPUs (AMD EPYC).", "Together these used 17 vCPU-minutes."]}}